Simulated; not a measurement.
{"formula": "SnTe", "space_group": "Fm-3m", "property": "relaxed structure and ground state", "method": {"name": "rVV10", "program": "VASP 6.6.1", "in_general": "The crystal is relaxed with density functional theory in VASP, a plane-wave PAW code, using rVV10, a nonlocal van der Waals functional, with spin. DFT starts from a learned potential's guess (PET-MAD or PET-OMat) where that lies near the starting structure, and from the starting structure too where the guess goes far. A few collinear magnetic orders are tried wherever a moment survives, and the relaxation keeps the starting symmetry unless such an order lowers it. All this is at 0 K, for perfectly ordered crystals, without zero-point energy, spin–orbit coupling or a Hubbard U. VASP gives the energies, forces and stresses, and our own optimiser moves the atoms and the cell, with the stress corrected for the finite cutoff.", "caveats": ["Spin–orbit coupling, which is left out, may narrow or close this gap. In our tests on 257 tellurides, pooled over methods from PBE and r²SCAN to hybrids and G₀W₀, it took 0.2 eV off the gap in the median, and up to 0.6."]}, "values": {"volume_Å3_per_atom": 33.89, "density_g_per_cm3": 6.03, "formation_energy_eV_per_atom": -0.31, "band_gap_eV": 0.12, "least_direct_gap_eV": 0.12, "magnetic_order": "none"}, "structure": {"cell": {"a": 6.472}, "sites": [["Sn", "4a", 0, 0, 0], ["Te", "4b", 0.5, 0.5, 0.5]], "relaxed_in": "rVV10", "starting_structure": "a measured one from the Crystallography Open Database", "before_relaxation": {"space_group": "Fm-3m", "cell": {"a": 6.32}, "sites": [["Sn", "4a", 0, 0, 0], ["Te", "4b", 0.5, 0.5, 0.5]]}}, "measured": ["Measured at an unlisted temperature: a = 6.320 Å (Russian Journal of Inorganic Chemistry 31, 729, 1986; COD 4031692). The relaxed volume is 7.4% larger."], "notes_on_the_results": {"notes": ["Relaxed SnTe: space group Fm-3m, 2 atoms in the primitive cell, 33.89 Å³ per atom, 6.03 g/cm³", "Neighbours: Sn has 6 Te at 3.24 Å [SnTe₆ octahedron]. Te has 6 Sn at 3.24 Å.", "Formation energy: −0.310 eV per atom, from grey Sn (space group Fd-3m) and trigonal Te (space group P3_121).", "Magnetism: no moments survive from a start with parallel spins.", "Band gap (rVV10): 0.12 eV, direct, at L. Spin–orbit coupling, which is left out, may narrow or close this gap. In our tests on 257 tellurides, pooled over methods from PBE and r²SCAN to hybrids and G₀W₀, it took 0.2 eV off the gap in the median, and up to 0.6."]}, "run_times": {"this_calculation": ["VASP, rVV10 single point (2 atoms, 4×4×4 k-mesh, spin-polarised, light settings): 14 s on 16 vCPUs (AMD EPYC).", "The learned potential PET-OMat, finite-difference Hessian to precondition DFT's relaxation, 2 runs (2 atoms): 9 to 11 s each on 4 vCPUs (AMD EPYC).", "VASP, rVV10 relaxation, 2 runs (2 atoms, 3 steps): 33 s (5×5×5 k-mesh) and 41 s (7×7×7 k-mesh) on 16 vCPUs (AMD EPYC).", "VASP, rVV10 single point with band energies (2 atoms, 7×7×7 k-mesh, bands at 91 k-points): 27 s on 16 vCPUs (AMD EPYC).", "Together these used 32 vCPU-minutes."]}}